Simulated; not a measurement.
{"formula": "InAl3N4", "space_group": "Cm", "property": "point defect", "of": {"defect": "C on N's site", "site": ["N", "2a", 0.6861, 0, 0.6944]}, "method": {"name": "HSE06 supercell at one k-point, with the atoms held where r²SCAN left them after a search in PBEsol, and corrected for its size", "program": "VASP 6.6.1, with our DFT code for the band gap and the permittivities, and pydefect 0.10.1 for the correction", "known_error": "Only two deep acceptors' levels were checked, which were 0.06 and 0.13 eV deeper than measured."}, "notes": ["Each charge's spin was chosen in PBEsol, at a k-point that splits degenerate levels, so a higher one may be the true one. Only the nearest neighbours are listed, so longer bonds may be left out.", "The remaining notes are on the crystal's structure and ground state.", "The gap in r²SCAN is typically 20 to 30% too narrow, by our tests."], "caution": "Some of these results are doubtful; see the notes after them.", "structure": {"cell": {"a": 11.774, "b": 3.202, "c": 5.575, "beta": 117.84}, "sites": [["In", "2a", 0, 0, 0], ["Al", "2a", 0.2443, 0, 0.5813], ["Al", "2a", 0.4968, 0, 0.5036], ["Al", "2a", 0.7546, 0, 0.0932], ["N", "2a", 0.2037, 0, 0.2049], ["N", "2a", 0.4232, 0, 0.734], ["N", "2a", 0.6861, 0, 0.6944], ["N", "2a", 0.9375, 0, 0.2983]], "relaxed_in": "r²SCAN", "starting_structure": "an ordered model of a disordered alloy, made by putting other elements into a structure from the Materials Project or the Crystallography Open Database and relaxing it with the learned potential PET-OMat"}, "values": {"host_band_gap_eV": 3.5, "stable_charges": [1, 0, -1], "transition_levels": [{"charges": "+1/0", "above_valence_band_eV": 0.25, "below_conduction_band_eV": 3.26}, {"charges": "0/-1", "above_valence_band_eV": 1.09, "below_conduction_band_eV": 2.42}]}, "ground_state": {"method": "r²SCAN", "program": "our DFT code", "energy_above_hull_meV_per_atom": 85, "magnetic_order": "none"}, "repeats": [{"of": "the study of a defect in HSE06", "report": ["Our DFT code repeated one HSE06 run for each charge that counts, on the structure that was picked from VASP's runs, with its own PAW files. Counting from the valence-band top, it has (+1/0) at 0.25 eV (0.25 eV); (0/−1) at 1.10 eV (1.09 eV). VASP's values are in brackets. The gap, the step from the supercell's k-point to the true valence-band top and the permittivity weren't repeated. Our DFT code's orbitals weren't examined, so VASP's runs decide which states count."], "run_times": {"this_calculation": ["Our DFT code, HSE06 single point, 4 runs (72 atoms, 1 k-point): from 31 s (charged cell) to 77 s (spin-polarised) on 16 vCPUs (AMD EPYC), summing to 3.5 min.", "pydefect, finite-size charge corrections, 2 runs: 2 s each on 4 vCPUs (Intel Xeon).", "Our DFT code, r²SCAN single point with band energies (8 atoms, 225 k-points, bands at 26 k-points): 8 s on 4 vCPUs (AMD EPYC).", "Together these used 57 vCPU-minutes."]}}], "notes_on_the_results": {"notes": ["Charges from +1 to −1 were calculated, in a supercell of 72 atoms whose images lie 9.6 Å apart. There, at one mean-value k-point, away from Γ, VASP relaxed nine defect structures with PBEsol, and then, with r²SCAN, the best at each charge that the defect held. A relaxation stops, often at its first step in the second functional, once it is predicted to gain under 4 meV more in the first or 8 meV in the second, and that gain is counted. One that runs out of steps may have up to 50 meV left. The size correction (after Kumagai and Oba) uses a static permittivity of 8.7 to 9.7 by axis. Of three sites it is on the one that is lowest at a charge of −1, by 0.22 and 0.41 eV in PBEsol. Its other charges were started only there, and on another site its levels may differ. Of the four sites that N has, only three were calculated.", "VASP then ran HSE06 on three of the defect's structures and on the perfect cell, with the atoms held. Those are the states that were stable in r²SCAN or might become so, and the hybrid hasn't tested any other charge. The valence-band top is the perfect cell's highest level, moved by r²SCAN's step from its k-point to the true top, and the gap of 3.5 eV is HSE06's by our DFT code.", "As the Fermi level rises through the gap, the defect's charge goes from +1 to 0, then −1. (+1/0) lies 0.25 eV above the valence-band top and 3.26 eV below the conduction-band bottom. (0/−1) lies 1.09 eV above the valence-band top and 2.42 eV below the conduction-band bottom.", "Counting from the valence-band top, the study from r²SCAN's energies, in the same gap, has (+1/0) at 0.49 eV; (0/−1) at 1.24 eV.", "At a charge of −1, it has 4 Al at 1.97 Å, where N had 4 Al at 1.97 Å. At a charge of 0, with one unpaired electron and 54% of the atoms' spin on one C, it has 4 Al at 2.01 to 2.08 Å, where N had 4 Al at 1.97 Å. At a charge of +1, with two unpaired electrons and 50% of the atoms' spin on one C, it has 4 Al at 2.04 to 2.17 Å, where N had 4 Al at 1.97 Å.", "At a charge of +1, HSE06 leaves a force of 0.8 eV/Å, net of any in the perfect cell, on an atom, so that state might gain up to some tenths of an eV by relaxing.", "HSE06 often makes so wide a gap too narrow, by a few tenths of an eV or, in the widest, by over 2 eV, so levels may lie further from one edge or both than is given, and one just inside the true gap may be missed."]}, "run_times": {"this_property": ["Our DFT code, r²SCAN single point (8 atoms, 96 k-points): 5 s on 4 vCPUs (AMD EPYC).", "Our DFT code, HSE06 single point with band energies (8 atoms, 108 k-points, bands at 1 k-point): 18 s on 16 vCPUs (AMD EPYC).", "Our DFT code, r²SCAN single point with band energies (8 atoms, 225 k-points, bands at 4 k-points): 6 s on 4 vCPUs (AMD EPYC).", "Our DFT code, r²SCAN DFPT Γ-point phonons, permittivity and Born charges with their ground state (8 atoms, 160 k-points, further k-points of its own for the field's response): 17 s on 16 vCPUs (AMD EPYC).", "pydefect, finite-size charge corrections, 11 runs: 2 s each on 4 vCPUs (Intel Xeon), summing to 22 s.", "Its runs, timed or not, include those on the perfect crystal, and the semilocal search for the defect's structures."]}}